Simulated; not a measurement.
{"title": "SiCl₄(g) → SiCl₃* + Cl*, at the two atoms of the upper terrace's last dimer (bare Si and bare Si) on otherwise H-covered Si(001)-2×1 with rebonded SB steps", "sort": "dissociative adsorption", "process": "epitaxy on Si from the vapour, or its doping, pretreatment or contamination", "equation": "SiCl₄(g) → SiCl₃* + Cl*", "surface": "H-covered Si(001)-2×1 with rebonded SB steps: a strip of the top layer, three dimers long, that repeats every eight surface spacings. The steps cross its dimer rows, and the lower terrace's first atoms are bonded to their edges. Each dangling bond bears H, except at the reacting site. The site is the two atoms of the upper terrace's last dimer (Si and Si), which are bare. What it costs to uncover a site isn't counted. In the equation, * marks a group on the surface.", "molecules": ["silicon tetrachloride"], "series": [{"series": "dissociative adsorption, as the reaction changes (crystal: Si; face: (001)-2×1 with rebonded SB steps; cover of the other sites: H; at the two atoms of the upper terrace's last dimer (bare Si and bare Si))", "what_changes": "the reaction", "here": "SiCl₄(g) → SiCl₃* + Cl*"}, {"series": "dissociative adsorption, as the site changes (reaction: SiCl₄(g) → SiCl₃* + Cl*; crystal: Si; face: (001)-2×1 with rebonded SB steps; cover of the other sites: H)", "what_changes": "the site", "here": "at the two atoms of the upper terrace's last dimer (bare Si and bare Si)"}], "method": {"slab": "The slab has 7 atomic layers, and was built at the bulk's r²SCAN+rVV10 lattice constants. Its lowest two layers are held, as is the underside's ending of H. The top's reconstruction and cover were chosen, and weren't tested against others. For this record DFT relaxed all but the 128 held atoms of the slab's 294 (Si₂₀₄H₉₀), in a periodic cell of 15.37 by 30.75 Å at 90° (4.73 nm²) that is 27.5 Å high.", "dft": "Plane-wave PAW DFT in our DFT code, with a cutoff of 510 eV (around which the plane waves fade out), the single k-point (0.25, 0.25), Gaussian smearing of 0.02 eV and a dipole correction. Each gas is one molecule in a box, at the same cutoff. Structures were converged on r²SCAN+rVV10's own forces, to 0.03 eV/Å unless a doubt says otherwise, by our optimiser, in which a learned potential only chooses the next point. Each energy is then a single point with a search for lower electronic states, magnetic ones included. The values in HSE06-D3(BJ), rev-vdW-DF2 and RPBE are such single points on r²SCAN+rVV10's structures, and not those methods' own minima or saddles. RPBE has no dispersion term, so can put a state that dispersion binds, as it does a large adsorbed molecule, far too high.", "search": "Paths were searched with the potential PET-MAD (PET-MAD-S 1.6, learned from r²SCAN without spin), with D3(BJ) added. From 2 choices of reacting atoms it relaxed 99 poses with the bonds half made, tried to climb from 5 of them to saddles, and drove the bonds from 10 other starts, and found 10 paths, repeats included. 2 of the lowest paths were then tried in DFT. The record gives one that runs downhill from the gas if there is one, and otherwise the lowest, preferring those without side reactions. Each saddle has a negative curvature in DFT, and was followed down on both sides. A lower path, or another reaction altogether, may exist. Any barrier between the gas and the path's start wasn't searched for in DFT.", "clusters": "A value “on a cluster” is the slab's in HSE06-D3(BJ), plus the named method's less HSE06-D3(BJ)'s on H14Cl4Si11, which is cut from each structure around the reacting atoms, with H on its 14 cut bonds. A gas is its own cluster. Those runs are our DFT code's, all-electron and scalar-relativistic, with the functionals in x2c-TZVPPall with added diffuse functions, and with no counterpoise correction. Whatever the cluster leaves out, such as most of a molecule's binding by dispersion, stays the hybrid's. As a test of the cut, the change from r²SCAN+rVV10 to HSE06-D3(BJ) in the barrier differs by 0.01 eV between cluster and slab, or 2% of that value.", "zero_point_terms": "They are harmonic, from the vibrations of 11 atoms at and around the reacting bonds, with all the others held. Each is for r²SCAN+rVV10's own states, and needn't suit a method whose value is between others."}, "known_errors": ["This sort of step missed our check against measurements. Against 3 measured activation energies of hydrides' and HCl's sticking on Si(001) and Ge(001), with zero-point terms added and the lowest of our mechanisms for each, r²SCAN+rVV10 was off by 0.33 eV on average (98% of their mean size), and too low in each. On the same structures the error was 0.26 eV (77%) in HSE06-D3(BJ), 0.21 eV (62%) in rev-vdW-DF2, 0.19 eV (57%) in RPBE. An apparent activation energy of sticking is only a rough measure of the saddle's energy from the gas.", "In 94 random steps of this kind, a second search with two to four times the tries found a path more than 0.1 eV lower, or one with no barrier, in 6, where barriers averaged 1.0 eV. Six slower ones hadn't ended, and neither search can find a mechanism that wasn't among its routes.", "On our structures, mostly of non-metals, VASP's single points repeated 133 of r²SCAN+rVV10's barriers to 0.008 eV on average (1% of their mean size), and 159 reaction energies to 0.012 eV (1%). A finer k-mesh moved such values by under 0.01 eV on average (under 1%), and by 0.17 eV at most.", "Energies are electronic ones, extrapolated to no smearing, with no zero-point, thermal or entropy terms and no spin–orbit coupling. They hold for this slab and coverage, and the slab's size wasn't varied for this case."], "doubts": ["Some of these results are doubtful; see the notes after them."], "reacting_bonds": {"site_and_mechanism": "SiCl₃ goes to a surface Si atom and Cl to the other", "bonds_to_form": ["Si295–Si3", "Cl296–Si4"], "bonds_to_break": ["Si295–Cl296"]}, "outcome": "One saddle was found on the path.", "values": [{"quantity": "barrier", "definition": "The energy of the saddle less that of the adsorbed complex. The path itself starts 0.04 eV above the latter, and no barrier between those two was calculated.", "eV": {"r²SCAN+rVV10": 0.45, "HSE06-D3(BJ)": 0.42, "rev-vdW-DF2": 0.38, "RPBE": 0.4, "ωB97M-V on a cluster": 0.53}, "agreement": "The slab's 3 methods with dispersion span 0.07 eV, or 16% of r²SCAN+rVV10's value.", "zero_point_term_to_add_eV": {"r²SCAN+rVV10": -0.02}}, {"quantity": "saddle's energy from the gas", "definition": "The energy of the saddle less that of the reactants apart. It's negative where the saddle lies below the gas's level.", "eV": {"r²SCAN+rVV10": 0.07, "HSE06-D3(BJ)": -0.13, "rev-vdW-DF2": -0.02, "RPBE": 0.64, "ωB97M-V on a cluster": 0.01}, "agreement": "The slab's 3 methods with dispersion disagree on the sign, and span 0.20 eV. RPBE, without dispersion, has the same sign as r²SCAN+rVV10.", "zero_point_term_to_add_eV": {"r²SCAN+rVV10": -0.01}}, {"quantity": "reverse barrier", "definition": "The energy of the saddle less that of the path's end.", "eV": {"r²SCAN+rVV10": 2.52, "HSE06-D3(BJ)": 2.54, "rev-vdW-DF2": 2.33, "RPBE": 2.29, "ωB97M-V on a cluster": 2.65}, "agreement": "The slab's 3 methods with dispersion span 0.21 eV, or 8% of r²SCAN+rVV10's value.", "zero_point_term_to_add_eV": {"r²SCAN+rVV10": -0.03}}, {"quantity": "largest rise", "definition": "Each method's own largest rise from one state to a later one, between the reactants and the products, among the states that it calculated. In r²SCAN+rVV10 it's from the adsorbed complex to the saddle.", "eV": {"r²SCAN+rVV10": 0.45, "HSE06-D3(BJ)": 0.42, "rev-vdW-DF2": 0.38, "RPBE": 0.64, "ωB97M-V on a cluster": 0.53}, "agreement": "The slab's 3 methods with dispersion span 0.07 eV, or 16% of r²SCAN+rVV10's value.", "zero_point_term_to_add_eV": {"r²SCAN+rVV10": -0.02}}, {"quantity": "adsorption energy", "definition": "The energy of the adsorbed complex less that of the reactants apart. It's negative where the gas binds, before it reacts. Only places near the reacting sites were searched.", "eV": {"r²SCAN+rVV10": -0.38, "HSE06-D3(BJ)": -0.55, "rev-vdW-DF2": -0.4, "RPBE": 0.24, "ωB97M-V on a cluster": -0.52}, "agreement": "The slab's 3 methods with dispersion agree on the sign, and span 0.17 eV, or 45% of r²SCAN+rVV10's value. RPBE, without dispersion, has the opposite sign to r²SCAN+rVV10.", "zero_point_term_to_add_eV": {"r²SCAN+rVV10": 0.01}}, {"quantity": "reaction energy", "definition": "The energy of the path's end less that of the reactants apart. It's negative where the step releases energy. The product is the minimum in which this path ends, and may not be the lowest.", "eV": {"r²SCAN+rVV10": -2.45, "HSE06-D3(BJ)": -2.67, "rev-vdW-DF2": -2.34, "RPBE": -1.65, "ωB97M-V on a cluster": -2.63}, "agreement": "The slab's 3 methods with dispersion agree on the sign, and span 0.33 eV, or 13% of r²SCAN+rVV10's value. RPBE, without dispersion, has the same sign as r²SCAN+rVV10.", "zero_point_term_to_add_eV": {"r²SCAN+rVV10": 0.03}}], "rate_constants": {"about": "log₁₀ of rates in s⁻¹ over one saddle at one site, by harmonic transition-state theory. Each takes its method's energies, and r²SCAN+rVV10's quantum vibrations of the atoms that the zero-point terms cover, with those under 50 cm⁻¹ raised to that. The spread is that of the methods with dispersion. It isn't the whole error, since tunnelling, other paths, anharmonic motion and the other atoms' entropy are left out. None is given where a barrier is too low for the theory, or from a molecule that the method binds by under 3kT. They haven't been checked against measurements, and aren't rates of growth or etching.", "tables": [{"of": "From the gas over the saddle. It's for a free site and an ideal gas at 1 Torr, and holds while adsorbed molecules mostly desorb again. None is given where they would mostly fill the site.", "rates": [{"celsius": 400, "log10_per_second": {"r²SCAN+rVV10": 0.6, "HSE06-D3(BJ)": 2.1, "rev-vdW-DF2": 1.2, "RPBE": -3.7, "ωB97M-V on a cluster": 1.0}, "spread_in_decades": 1.5}, {"celsius": 600, "log10_per_second": {"r²SCAN+rVV10": 0.9, "HSE06-D3(BJ)": 2.1, "rev-vdW-DF2": 1.4, "RPBE": -2.4, "ωB97M-V on a cluster": 1.2}, "spread_in_decades": 1.2}, {"celsius": 800, "log10_per_second": {"r²SCAN+rVV10": 1.2, "HSE06-D3(BJ)": 2.1, "rev-vdW-DF2": 1.6, "RPBE": -1.5, "ωB97M-V on a cluster": 1.4}, "spread_in_decades": 0.9}, {"celsius": 1000, "log10_per_second": {"r²SCAN+rVV10": 1.4, "HSE06-D3(BJ)": 2.1, "rev-vdW-DF2": 1.7, "RPBE": -0.9, "ωB97M-V on a cluster": 1.6}, "spread_in_decades": 0.7}]}, {"of": "From the adsorbed complex over the saddle. The molecule can desorb instead, so this doesn't rank gases by how readily they react.", "rates": [{"celsius": 400, "log10_per_second": {"r²SCAN+rVV10": 8.9, "HSE06-D3(BJ)": 9.2, "rev-vdW-DF2": 9.4, "RPBE": null, "ωB97M-V on a cluster": 8.4}, "spread_in_decades": 1.0}, {"celsius": 600, "log10_per_second": {"r²SCAN+rVV10": 9.7, "HSE06-D3(BJ)": 9.9, "rev-vdW-DF2": 10.1, "RPBE": null, "ωB97M-V on a cluster": 9.3}, "spread_in_decades": 0.8}, {"celsius": 800, "log10_per_second": {"r²SCAN+rVV10": 10.2, "HSE06-D3(BJ)": 10.3, "rev-vdW-DF2": 10.5, "RPBE": null, "ωB97M-V on a cluster": 9.8}, "spread_in_decades": 0.7}, {"celsius": 1000, "log10_per_second": {"r²SCAN+rVV10": 10.5, "HSE06-D3(BJ)": 10.6, "rev-vdW-DF2": 10.8, "RPBE": null, "ωB97M-V on a cluster": 10.2}, "spread_in_decades": 0.6}]}, {"of": "Backwards from the path's end over the saddle.", "rates": [{"celsius": 400, "log10_per_second": {"r²SCAN+rVV10": -5.8, "HSE06-D3(BJ)": -6.0, "rev-vdW-DF2": -4.4, "RPBE": -4.1, "ωB97M-V on a cluster": -6.8}, "spread_in_decades": 2.4}, {"celsius": 600, "log10_per_second": {"r²SCAN+rVV10": -1.5, "HSE06-D3(BJ)": -1.6, "rev-vdW-DF2": -0.4, "RPBE": -0.2, "ωB97M-V on a cluster": -2.2}, "spread_in_decades": 1.8}, {"celsius": 800, "log10_per_second": {"r²SCAN+rVV10": 1.2, "HSE06-D3(BJ)": 1.1, "rev-vdW-DF2": 2.1, "RPBE": 2.3, "ωB97M-V on a cluster": 0.6}, "spread_in_decades": 1.5}, {"celsius": 1000, "log10_per_second": {"r²SCAN+rVV10": 3.1, "HSE06-D3(BJ)": 3.0, "rev-vdW-DF2": 3.8, "RPBE": 4.0, "ωB97M-V on a cluster": 2.5}, "spread_in_decades": 1.3}]}]}, "notes": ["HSE06-D3(BJ)'s values, and those on a cluster that build on them, are less sure, since the program warned of the saddle and the adsorbed complex (dispersion reference change)."], "states": {"about": "All of these are r²SCAN+rVV10's, unless a key names another method. An atom's number is its place in the cell, and a bonded neighbour is any atom within about 1.3 times the sum of the covalent radii, which at a saddle can be a mere contact. Energies count from the surface before the step, with any arriving gas far away. An imaginary wavenumber is from DFT's curvature along a direction that the optimiser's model gave, so its size is a lower limit. Bader's charges are left out where their basins were doubtful, and on a slab with covalent bonds between like atoms, where their signs can mislead. Löwdin's are on another scale, and are too positive by the electrons that their orbitals miss, as their mean shows. Atoms' moments are Hirshfeld's. A slab's gap and edges are those of the whole thin slab at its k-points, surface states and underside included, so they aren't the material's own. Those points omit Γ, so they can overstate even the slab's gap, and serve only to compare states. Where a molecule has no bound empty level, its LUMO is a state of its box. The dipole is the whole cell's, and is positive where its positive end is on top.", "in_order": [{"state": "the surface before the step", "is": "a minimum", "bonded_neighbours_Å": {"Si3": "Si4 2.25, Si27 2.40, Si31 2.41", "Si4": "Si3 2.25, Si32 2.42, Si28 2.43"}, "loewdin_charges_e": {"Si3": 0.1, "Si4": -0.06, "mean of all atoms": 0.04}, "moments_muB": {"cell": 0.0, "Si4": -0.17, "Si3": 0.15}, "gap_eV": {"r²SCAN+rVV10": 0.88, "HSE06-D3(BJ)": 1.2}, "band_edges_from_the_vacuum_eV": {"r²SCAN+rVV10": {"highest_filled": -4.82, "lowest_empty": -3.94}, "HSE06-D3(BJ)": {"highest_filled": -4.94, "lowest_empty": -3.75}}, "dipole_e_Å": 0.43}, {"state": "the arriving gas", "is": "a molecule of SiCl₄", "lengths_Å": {"Si295–Cl296": 2.02}, "bonded_neighbours_Å": {"Si295": "Cl296 2.02, Cl297 2.02, Cl298 2.02, Cl299 2.02", "Cl296": "Si295 2.02"}, "loewdin_charges_e": {"Si295": 1.19, "Cl296": -0.2, "mean of all atoms": 0.08}, "homo_lumo_gap_eV": {"r²SCAN+rVV10": 7.08, "HSE06-D3(BJ)": 7.89}}, {"state": "the adsorbed complex", "is": "a minimum off the path, the lowest that was found with the gas whole, which may lie at another site", "energy_eV": -0.38, "lengths_Å": {"Si295–Cl296": 2.02, "Cl299–Si4": 3.46, "Cl298–Si25": 3.79}, "bonded_neighbours_Å": {"Si4": "Si3 2.27, Si28 2.40, Si32 2.42", "Si25": "Si57 2.34, Si60 2.36, Si1 2.44, Si21 2.51", "Si295": "Cl297 2.02, Cl296 2.02, Cl298 2.03, Cl299 2.03", "Cl296": "Si295 2.02", "Cl298": "Si295 2.03", "Cl299": "Si295 2.03"}, "loewdin_charges_e": {"Si4": 0.15, "Si25": 0.0, "Si295": 1.17, "Cl296": -0.18, "Cl298": -0.19, "Cl299": -0.18, "mean of all atoms": 0.04}, "gap_eV": {"r²SCAN+rVV10": 0.9, "HSE06-D3(BJ)": 1.23}, "dipole_e_Å": 0.52}, {"state": "the path's start", "is": "a minimum", "energy_eV": -0.34, "lengths_Å": {"Si295–Si3": 4.34, "Cl296–Si4": 4.3, "Si295–Cl296": 2.02}}, {"state": "the saddle", "is": "a saddle", "energy_eV": 0.07, "lengths_Å": {"Si295–Si3": 2.95, "Cl296–Si4": 3.76, "Si295–Cl296": 2.07}, "angles_deg": {"Cl296–Si295–Si3": 82, "Si295–Cl296–Si4": 91}, "imaginary_wavenumber_per_cm": 129, "bonded_neighbours_Å": {"Si3": "Si4 2.32, Si27 2.45, Si31 2.46", "Si4": "Si3 2.32, Si28 2.37, Si32 2.43, Si59 2.92", "Si295": "Cl298 2.06, Cl297 2.06, Cl296 2.07, Cl299 2.07", "Cl296": "Si295 2.07"}, "loewdin_charges_e": {"Si3": -0.09, "Si4": 0.23, "Si295": 1.08, "Cl296": -0.22, "mean of all atoms": 0.04}, "gap_eV": {"r²SCAN+rVV10": 0.77, "HSE06-D3(BJ)": 1.13}, "dipole_e_Å": -0.19}, {"state": "the path's end", "is": "a minimum", "energy_eV": -2.45, "lengths_Å": {"Si295–Si3": 2.33, "Cl296–Si4": 2.08, "Si295–Cl296": 3.81}, "bonded_neighbours_Å": {"Si3": "Si295 2.33, Si4 2.44, Si27 2.45, Si31 2.46", "Si4": "Cl296 2.08, Si28 2.42, Si3 2.44, Si32 2.45", "Si295": "Cl298 2.05, Cl297 2.05, Cl299 2.05, Si3 2.33", "Cl296": "Si4 2.08"}, "loewdin_charges_e": {"Si3": -0.03, "Si4": 0.38, "Si295": 0.93, "Cl296": -0.23, "mean of all atoms": 0.04}, "gap_eV": {"r²SCAN+rVV10": 1.41, "HSE06-D3(BJ)": 1.84}, "dipole_e_Å": 0.06}]}, "structures": {"about": "Positions in Å of the reacting groups and the atoms that hold them, with the vacuum along +z. The slab is periodic in its plane, so two bonded atoms may be printed a cell apart. The minima and saddles are r²SCAN+rVV10's.", "the path's start": "Si3 8.63 15.08 14.47; Si4 10.85 15.07 14.89; Si27 7.73 13.05 13.56; Si28 11.48 13.12 13.57; Si31 7.79 17.26 13.82; Si32 11.42 17.18 13.82; Si59 9.61 13.38 12.17; Si295 6.82 16.03 18.30; Cl296 8.73 16.70 18.26; Cl297 5.64 17.31 17.28; Cl298 6.72 14.20 17.44; Cl299 6.18 15.90 20.21", "the saddle": "Si3 8.34 15.07 14.99; Si4 10.58 15.04 14.42; Si27 7.72 13.14 13.61; Si28 11.52 13.03 13.57; Si31 7.80 17.17 13.82; Si32 11.42 17.23 13.78; Si59 9.58 13.42 12.21; Si295 8.03 15.40 17.90; Cl296 9.61 16.71 17.65; Cl297 6.18 16.06 17.25; Cl298 8.41 13.38 17.83; Cl299 7.75 15.62 19.95", "the path's end": "Si3 8.45 15.08 14.88; Si4 10.89 15.06 14.84; Si27 7.75 13.13 13.58; Si28 11.48 13.11 13.53; Si31 7.81 17.20 13.81; Si32 11.43 17.20 13.78; Si59 9.60 13.40 12.16; Si295 7.94 15.17 17.15; Cl296 11.73 15.02 16.75; Cl297 5.93 15.45 17.46; Cl298 8.49 13.44 18.09; Cl299 8.88 16.75 18.05"}, "notes_on_the_results": {"doubts": ["One of the potential's lowest adsorbed complexes reacted as DFT relaxed it, by this step or another, so there may be a way with no barrier, or a deeper well before the saddle."]}, "run_times": ["relaxations with the learned potential PET-MAD and D3(BJ) (294 atoms): 118 s on 8 vCPUs (AMD EPYC).", "search for the step's paths with the learned potential PET-MAD and D3(BJ) (299 atoms): 7,117 s on 16 vCPUs (AMD EPYC).", "r²SCAN+rVV10 relaxation in our DFT code, with the learned potential PET-MAD choosing the steps, 2 runs (294 atoms): 237 to 289 s each on 16 vCPUs (AMD EPYC).", "a run of our DFT code that needed more memory, 3 runs (294 to 299 atoms): 189 to 280 s each on 16 vCPUs (AMD EPYC, Intel Xeon).", "r²SCAN+rVV10 single point in our DFT code, with a search for lower electronic states, 8 runs (294 to 299 atoms): 235 to 1,299 s each on 32 vCPUs (AMD EPYC, Intel Xeon).", "r²SCAN+rVV10 relaxation of a molecule in our DFT code, with the learned potential PET-MAD choosing the steps (5 atoms): 13 s on 8 vCPUs (AMD EPYC).", "r²SCAN+rVV10 single point of a molecule in our DFT code, with a search for lower electronic states (5 atoms): 20 s on 8 vCPUs (AMD EPYC).", "r²SCAN+rVV10 search for saddles and their ends in our DFT code, with the learned potential PET-MAD choosing the steps (299 atoms): 4,651 s on 32 vCPUs (Intel Xeon).", "r²SCAN+rVV10 relaxation in our DFT code, with the learned potential PET-MAD choosing the steps, 3 runs (299 atoms): 575 to 1,281 s each on 32 vCPUs (AMD EPYC).", "rev-vdW-DF2 single point of a molecule in our DFT code, with a search for lower electronic states (5 atoms): 12 s on 8 vCPUs (AMD EPYC).", "RPBE single point of a molecule in our DFT code, with a search for lower electronic states (5 atoms): 16 s on 8 vCPUs (Intel Xeon).", "HSE06-D3(BJ) single point of a molecule in our DFT code, with a search for lower electronic states (5 atoms): 14 s on 8 vCPUs (AMD EPYC).", "rev-vdW-DF2 single point in our DFT code, with a search for lower electronic states (294 atoms): 300 s on 32 vCPUs (AMD EPYC).", "RPBE single point in our DFT code, with a search for lower electronic states (294 atoms): 329 s on 32 vCPUs (AMD EPYC).", "HSE06-D3(BJ) single point in our DFT code, with a search for lower electronic states (294 atoms): 73 s on one H200.", "rev-vdW-DF2 single points on 3 structures in our DFT code, with a search for lower electronic states (299 atoms): 2,115 s on 32 vCPUs (Intel Xeon).", "RPBE single points on 3 structures in our DFT code, with a search for lower electronic states (299 atoms): 1,471 s on 16 vCPUs (AMD EPYC).", "HSE06-D3(BJ) single points on 3 structures in our DFT code, with a search for lower electronic states (299 atoms): 236 s on one H100.", "r²SCAN+rVV10 force constants by finite differences in our DFT code, 4 runs (294 to 299 atoms): 1,697 to 5,760 s each on 16 vCPUs (AMD EPYC, Intel Xeon).", "r²SCAN+rVV10 force constants by finite differences in our DFT code (5 atoms): 76 s on 8 vCPUs (AMD EPYC).", "single points of a molecule or a capped cluster in HSE06-D3(BJ), ωB97M-V, r²SCAN+rVV10, in a triple-zeta basis, in our DFT code, 5 runs (5 to 29 atoms): 7 to 93 s each on 8 vCPUs (AMD EPYC, Intel Xeon)."]}